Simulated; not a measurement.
{"formula": "BaMoOF4", "space_group": "Pbcm", "property": "orbital make-up of the electronic states", "method": {"name": "r²SCAN+U (U = 2.7 eV on Mo), with Löwdin's projections of the states", "program": "our DFT code", "known_error": "In our tests on eleven compounds of Cr to Ni, VASP's U, which acts on other orbitals than our DFT code's, gave the d states 1 to 9 points more of the valence edge, in one made the lowest empty state another band's, and moved the d states' centre up by up to 0.4 eV and the anion's p down by up to 0.6 in the five where those were compared, while another choice of orbitals often changes a share by 10 to 60% of itself."}, "notes": ["Our DFT code projects the states on free atoms' orbitals, made orthogonal by Löwdin's method, and our own script averages over energy, so counts and shares are approximate.", "A shell's centre is the mean energy of the middle 80% of its filled states, over all its element's atoms, and its marks are the means around their 10% and 90% points. Its count includes its share of the bonds, so a formally empty shell has one too.", "What a shell has below the lowest energy that is counted, as in the 2s bands of N, O and F, is left out, so its count can be short.", "Energies are from the valence-band top, and states are counted down to −12 eV, or −17 for Ba 5p. A shell may have gaps between its marks, so its centre is a mean and needn't be a level. Weight in a distant band can pull a mark far out, and the centre too.", "The U lowers the filled states of the shell that it acts on and raises the empty ones, so these figures depend on its size.", "The shares of the highest filled and the lowest empty state are means over any states that are degenerate with them. Those within 0.3 eV can differ, since a flatter band nearby can outweigh that state.", "The rest of the states lies in shells that aren't named, such as most elements' outer s, or in no orbital, as between the atoms. Most metals' empty p shells aren't projected on, so their neighbours' counts and shares take in part of that weight.", "The empty d shell of Ba is projected on for the shares, and not for the counts.", "The d shell of Ba is wide enough to take in part of the neighbours' states, so its weight in the filled states can be too high.", "These states are calculated without spin–orbit coupling, which would split Ba 5p.", "The remaining notes are on the crystal's structure and ground state.", "The gap in r²SCAN+U may be too narrow, but a U on Mo or W can also open a gap in a crystal that is really a metal.", "r²SCAN+U can choose the wrong magnetic order, or give one to a crystal that really has none."], "caution": "The crystal's structure or ground state is in some doubt; see the notes after the results.", "values": {"filled_shells": {"Ba 5p": {"electrons_per_atom": 6.0, "centre_eV": -11.71, "lower_mark_eV": -11.8, "upper_mark_eV": -10.8}, "Mo 4d": {"electrons_per_atom": 3.6, "centre_eV": -3.92, "lower_mark_eV": -6.5, "upper_mark_eV": -0.2}, "O 2p": {"electrons_per_atom": 4.9, "centre_eV": -4.16, "lower_mark_eV": -6.4, "upper_mark_eV": -2.4}, "F 2p": {"electrons_per_atom": 5.7, "centre_eV": -4.52, "lower_mark_eV": -6.0, "upper_mark_eV": -3.4}}, "shares_within_0.3_eV_of_the_valence_band_top_percent": {"Mo 4d": 57, "O 2p": 21, "F 2p": 18, "Ba 5d": 1, "the rest": 3}, "shares_within_0.3_eV_of_the_conduction_band_bottom_percent": {"Mo 4d": 67, "O 2p": 21, "F 2p": 7, "Ba 5d": 2, "the rest": 4}, "shares_of_the_highest_filled_state_percent": {"Mo 4d": 55, "O 2p": 23, "F 2p": 18, "Ba 5d": 1, "the rest": 3}, "shares_of_the_lowest_empty_state_percent": {"Mo 4d": 68, "O 2p": 19, "F 2p": 6, "Ba 5d": 3, "the rest": 3}, "other_spins_edge_below_the_valence_band_top_eV": 2.71, "other_spins_edge_above_the_conduction_band_bottom_eV": 1.28, "top_and_bottom_have_opposite_spins": false}, "structure": {"cell": {"a": 5.198, "b": 14.048, "c": 5.72}, "sites": [["Ba", "4d", 0.2401, 0.0917, 0.25], ["Mo", "4d", 0.1889, 0.8246, 0.25], ["O", "4c", 0.9493, 0.25, 0], ["F", "4d", 0.1135, 0.4181, 0.25], ["F", "4d", 0.4817, 0.2509, 0.25], ["F", "8e", 0.3329, 0.5796, 0.5173]], "relaxed_in": "r²SCAN+U (U = 2.7 eV on Mo)", "starting_structure": "a guess, made by putting other elements into another crystal's structure, and relaxing or resizing it with learned potentials"}, "ground_state": {"method": "r²SCAN+U", "program": "our DFT code", "energy_above_hull_meV_per_atom": 0, "magnetic_order": "ferromagnetic", "kind_of_order_is_decided_in_this_method": false}, "notes_on_the_results": {"notes": ["The highest energy at which Ba 5p holds most of the states is −11.56 eV, and the next band begins 4.65 eV above that.", "The remaining notes are on the crystal's structure and ground state.", "The magnetic order is undecided, since the lowest states are too close to rank with confidence.", "The electrons with a U may settle in several states, and this is the lowest that a search found in this cell."]}, "run_times": {"this_property": ["Our DFT code, r²SCAN+U single point with density of states, 2 runs (28 atoms, 75 k-points, 440-point k-mesh for the density of states, spin-polarised): 2.2 to 2.3 min each on 16 vCPUs (AMD EPYC).", "Of these, the runs added for the analysis of the shells (methods run: r²SCAN+U) used 35 vCPU-minutes.", "Of these, the runs added for the analysis of the band edges (methods run: r²SCAN+U) used 37 vCPU-minutes.", "A calculation may also rest on runs that weren't added for it."]}}